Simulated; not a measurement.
{"formula": "BaCu4Te3", "space_group": "Cmcm", "property": "refractive index and optical absorption", "method": {"name": "r²SCAN by independent particles, moved to HSE06's gap, without excitons, local fields, phonons or spin–orbit coupling", "program": "dft", "known_error": "In our tests on 54 crystals with direct gaps over 1.2 eV, it missed the refractive index measured below the gap by 3% on average, while Abbe numbers were about a quarter too high, and absorption near the edge was often only half the measured."}, "notes": ["The onsets share the error of HSE06's gap. In our tests on 80 compounds of Cu or Ag, HSE06 missed the measured gap by 0.35 eV on average, and was usually too narrow.", "The remaining notes are on the crystal's structure and ground state.", "r²SCAN puts Cu's and Ag's filled d levels too high, so such a compound's gap is typically 0.6 to 1.1 eV too narrow, and can close."], "caution": "Some of these results are doubtful; see the notes after them.", "values": {"refractive_index_at_long_wavelengths": 3.27, "electronic_permittivity": 10.7, "refractive_index_at_589_nm": 3.73, "refractive_index_at_589_nm_by_polarisation": {"along a": 3.96, "along b": 3.51, "along c": 3.71}, "birefringence_at_long_wavelengths": 0.251, "birefringence_at_589_nm": 0.44, "abbe_number": null, "onset_of_direct_absorption_at_1_per_μm_eV": 0.87, "onset_above_band_gap_eV": 0.36, "onset_of_direct_absorption_at_10_per_μm_eV": 2.06, "direct_absorption_at_589_nm_per_μm": 11, "efficiency_of_an_ideal_solar_cell_0.5_μm_thick_by_direct_absorption_percent": 10.8}, "structure": {"cell": {"a": 4.367, "b": 15.91, "c": 10.908}, "sites": [["Ba", "4c", 0, 0.2403, 0.25], ["Cu", "8f", 0, 0.0191, 0.114], ["Cu", "8f", 0, 0.441, 0.086], ["Te", "4c", 0, 0.5617, 0.25], ["Te", "8f", 0, 0.1456, 0.5512]], "relaxed_in": "r²SCAN", "starting_structure": "a guess, made by putting other elements into another crystal's structure, and relaxing or resizing it with learned potentials"}, "ground_state": {"method": "r²SCAN", "program": "dft", "energy_above_hull_meV_per_atom": 25, "magnetic_order": "none"}, "notes_on_the_results": {"notes": ["Every transition is moved up by 0.43 eV, which makes the least direct gap 0.73 eV, as in HSE06. The band gap in HSE06 is 0.51 eV, and without phonons nothing is absorbed between the two.", "The transition across r²SCAN's least direct gap, at Γ, is weak: its Kane energy 2|p|²/m is 0.14 eV, as a mean over polarisations (0.41 along a, 0.00 along b and 0.00 along c). The first transition at that point whose mean Kane energy is 1 eV or more lies 0.83 eV higher.", "Some polarisation reaches 1 per μm at 0.80 eV, and at 1.35 eV all of them do, a spread of 0.55 eV. By axis, it is first reached at 0.80 eV along a, 1.35 eV along b and 1.20 eV along c.", "Up to 8 eV, the mean ε₂, smoothed by 0.1 eV, has a peak of 14 at 3.7 eV.", "Light of 589 nm lies above the direct gap, so the index there is the real part of a complex one, which we haven't tested and which can change fast with the wavelength. The mean index rises by 0.3186 from 656 to 486 nm, for an Abbe number of 8.6, which doesn't count, since the crystal absorbs at or near those wavelengths.", "Sunlight (AM1.5G) offers 66.5 mA/cm² above the band gap of 0.51 eV, of which a film 500 nm thick on a mirror, with no reflection at its front, absorbs 48.7 by direct transitions. With only the radiative loss of a perfect absorber with that gap, a film's efficiency would be 10.8%. That is as uncertain as the absorption near the edge.", "The shift exceeds the gap that it corrects, so the strength of the absorption near the edge is uncertain. If p, d or f levels of Te form a band edge, spin–orbit coupling mixes them, which can brighten a weak or forbidden transition, though not one that parity forbids, and can shrink the spread between polarisations.", "Spin–orbit coupling, which is left out, narrows the least direct gap by 0.12 eV, and may move the onsets by as much."]}, "run_times": {"this_property": ["HSE06 single point with band energies, 2 runs (16 atoms, 48 k-points): 56 s (bands at 2 k-points) and 60 s (bands at 4 k-points) on 16 vCPUs (AMD EPYC).", "HSE06 single point (16 atoms, 48 k-points): 47 s on 16 vCPUs (AMD EPYC).", "r²SCAN single point with independent-particle optics (16 atoms, 160 k-points, 40-point k-mesh for the optics, 214 bands, k·p interpolation between the k-points): 3.5 min on 4 vCPUs (AMD EPYC).", "r²SCAN single point with independent-particle optics (16 atoms, 160 k-points, 1 k-point for the optics, 31 empty bands): 34 s on 16 vCPUs (AMD EPYC).", "Together these used 67 vCPU-minutes."]}}